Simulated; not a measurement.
{"step": "CH3N* → CH3* + N*", "face": "NiAl(100)", "about": "Part of a network of reactions for the thermal atomic layer deposition of NiAl on itself. The slab was cut from the crystal at rev-vdW-DF2's lattice (a = 2.881 Å), and is 8.6 Å thick, with its lowest 57% of atoms held and Al outermost. In rev-vdW-DF2 its surface energy is 26% above that of the lowest face that was tried, (110), at chemical potentials midway between those of the film's equilibria with its two neighbouring solids. In rev-vdW-DF2's tests of this slab with Cl, CO and an adatom, a finer k-mesh than the energies' moved an energy of adsorption by up to 0.02 eV (1.4%), a wider cell (where the site was the same) by 0.007 eV (0.4%), and more held layers by 0.03 eV (1.9%), where the percentages are of those energies' mean size.", "method": "Plane-wave PAW DFT in our DFT code. rev-vdW-DF2 made the structures and vibrations, from starts that learned potentials proposed, and r²SCAN+rVV10, optB88-vdW and RPBE are single points on those structures. optB88-vdW is close kin to rev-vdW-DF2, so their agreement shows little, and RPBE has no dispersion, so it binds large fragments too weakly. A star marks what is adsorbed. Each fragment is alone in its cell on a clean face, where a film that grows is crowded and rough. Energies are electronic, with no zero-point energy unless they say so. The slab is Al48Ni36, with its lowest 48 atoms held, in a cell of 1.00 nm² by 25 Å, with a dipole correction. Its k-mesh is 2×2 shifted for structures and 3×3 shifted for energies, which are extrapolated from a Gaussian smearing of 0.2 eV. Each energy had a search for lower electronic states. rev-vdW-DF2's also tested for a magnet, and the other methods have spin only where it found one. Wavenumbers are with the slab held still, so by the reduced mass the stretch of a bond to one of its atoms is too low, by up to about half where that atom is much the lighter. Reactants and products are each at their lowest found, and apart, from runs that aren't among those timed here. Atoms count as bonded within 1.22 times the sum of their covalent radii plus 0.1 Å, and hollows of different stacking aren't told apart.", "search": "The learned potential PET-MAD began 18 scans and 40 guesses with the bonds half made, and refined the lowest, which it also tried at 24 other places. Another learned potential climbed from 32 copies of the lowest tops. DFT tried 3 of the lowest paths, and a lower one may exist. Moves between sites and conformers are taken to be faster than the step. One calculator jumped between all these structures, which is the likely cause of any warning on its trajectory's energy.", "known_errors": ["Against 15 barriers of small molecules on Ru, Rh, Ir and NiAl, derived from measurements (three are those of functionals that match molecular beams, one of them RPBE), the mean absolute error was 0.41 eV (46% of the mean size) in rev-vdW-DF2, 0.50 (55%) in r²SCAN+rVV10, 0.35 (39%) in optB88-vdW and 0.16 (18%) in RPBE. On average rev-vdW-DF2 put the 7 from the gas 0.56 eV (77%) too low, the 5 splittings on the surface 0.29 eV (31%) too low and the 3 recombinations 0.28 eV (22%) too high. In rev-vdW-DF2, 29 differences between them of over 0.2 eV (0.87 on average) were 58% off, and 86% had the right sign. So rev-vdW-DF2 missed our pass mark (0.2 eV and 25%, with differences under 50% off and 85% right in sign). RPBE met it. Trends between faces are barely tested. No measured case had a halogen, a precursor or a large ligand, or was on Mo or a silicide.", "A random 162 steps were searched again on PET-MAD alone, about three times as hard and from another seed. In rev-vdW-DF2 its top was over 0.1 eV lower (about 14% of a typical barrier) in 24, and that much higher in 11. Only 10 of the lower ones were converged saddles that lead to the products, and those were at most 0.5 eV lower.", "As a test of the program alone, VASP made r²SCAN+rVV10 single points on the same structures for 1099 steps of smaller fragments without spin. Its barriers differed from our DFT code's by a mean 0.004 eV (0.6% of their mean size), and by at most 0.03."], "outcome": "The top is a saddle that was converged on DFT's forces, with a negative curvature along its mode. DFT relaxations from its two sides gave the structures before and after it. Those could stop at 0.05 eV/Å, so either may be a shelf and no true minimum.", "top_above_the_reactants_eV": {"rev-vdW-DF2": 1.68, "r²SCAN+rVV10": 1.67, "optB88-vdW": 1.73, "RPBE": 1.74, "range": "0.07 eV, 4% of their mean size (0.06 eV without RPBE)"}, "reaction_energy_eV": {"rev-vdW-DF2": -0.91, "r²SCAN+rVV10": -1.12, "optB88-vdW": -0.91, "RPBE": -0.83, "range": "0.29 eV, 31% of their mean size (0.21 eV without RPBE)", "signs": "agree"}, "rates": {"about": "By transition-state theory, at kT/h over the highest in free energy of the top and the two sides, with no tunnelling, diffusion or count of equivalent paths. Where two fragments meet, a constant is per site, and is to be multiplied by both coverages. The adsorbate's atoms vibrate harmonically on a rigid slab, with imaginary modes and those under 50 cm⁻¹ raised to that, which understates the entropy of what is loosely bound.", "°C": [200, 300, 400], "forward": {"rev-vdW-DF2_zero_point_change_to_the_top_eV": -0.15, "rev-vdW-DF2_prefactor_over_the_top_at_300_°C_per_s": "5.6e+13", "log10_rate_constant_per_s": {"rev-vdW-DF2": [-2.7, 0.3, 2.4], "r²SCAN+rVV10": [-2.6, 0.3, 2.4], "optB88-vdW": [-3.3, -0.2, 2.0], "RPBE": [-3.3, -0.2, 2.0], "range": [0.7, 0.5, 0.4], "range_without_RPBE": [0.7, 0.5, 0.4]}}, "backward": {"rev-vdW-DF2_zero_point_change_to_the_top_eV": -0.04, "rev-vdW-DF2_prefactor_over_the_top_at_300_°C_per_s": "8.2e+12", "log10_rate_constant_per_s": {"rev-vdW-DF2": [-14.3, -9.5, -6.1], "r²SCAN+rVV10": [-16.5, -11.4, -7.7], "optB88-vdW": [-14.9, -10.0, -6.5], "RPBE": [-14.1, -9.3, -6.0], "range": [2.4, 2.1, 1.7], "range_without_RPBE": [2.2, 1.9, 1.6]}}}, "in_rev-vdW-DF2": {"apart": {"CH3N*": "N to 3 Al", "CH3*": "C to 1 Al", "N*": "N to 4 Al and 1 Ni"}, "along_the_path": {"before": {"eV_against_the_top_on_the_structures_mesh": -1.67, "parting_C1–N5_Å": 1.48, "bonded": "N to 3 Al"}, "top": {"eV_against_the_top_on_the_structures_mesh": 0.0, "parting_C1–N5_Å": 2.07, "bonded": "C to 1 Al; N to 4 Al"}, "after": {"eV_against_the_top_on_the_structures_mesh": -2.23, "parting_C1–N5_Å": 3.14, "bonded": "C to 1 Al; N to 4 Al and 1 Ni"}}, "at_the_top": {"bonds_to_the_slab_Å": {"C1–Al(s)": [2.43], "N5–Al(s)": [1.97, 2.05, 2.06, 2.26]}, "own_bonds_Å": {"C1–H2": 1.1, "C1–H3": 1.09, "C1–H4": 1.1}, "bader_charge_e": -2.04, "bader_charges_e": {"C1": -0.22, "H2": 0.02, "H3": 0.06, "H4": 0.02, "N5": -1.92}, "work_function_eV": {"clean": 4.22, "with_it": 3.94}, "largest_move_of_a_slab_atom_Å": 0.33, "wavenumbers_cm-1": "589i 72 116 129 216 346 409 631 641 1016 1350 1390 2930 3056 3111", "structure_Å": "C1 0.00 0.00 2.36; H2 -0.76 -0.79 2.45; H3 -0.22 0.86 3.00; H4 1.04 -0.35 2.46; N5 -0.26 1.23 0.71; Al(s) 0.10 -0.57 0.00; Al(s) -0.69 3.31 -0.05; Al(s) 1.58 1.73 -0.05; Al(s) -2.16 0.98 -0.05"}}, "run_times": ["a search for a fragment's poses with the learned potential PET-MAD (89 atoms): 236 s on 16 vCPUs (Intel Xeon).", "a search for a step's saddles with the learned potential PET-MAD (89 atoms): 1,128 s on 16 vCPUs (AMD EPYC).", "rev-vdW-DF2 search for a saddle and its ends in our DFT code, with the learned potential PET-MAD choosing the steps, 2 runs (89 atoms): 576 to 807 s each on 16 vCPUs (AMD EPYC, Intel Xeon).", "rev-vdW-DF2 relaxation of a slab in our DFT code (84 atoms): 53 s on 16 vCPUs (Intel Xeon).", "rev-vdW-DF2 single point on a slab in our DFT code, with a search for lower electronic states, 3 runs (84 to 89 atoms): 25 to 747 s each on 16 vCPUs (AMD EPYC, Intel Xeon).", "r²SCAN+rVV10 single point on a slab in our DFT code, with a search for lower electronic states, 2 runs (84 to 89 atoms): 144 to 214 s each on 16 vCPUs (AMD EPYC, Intel Xeon).", "optB88-vdW single point on a slab in our DFT code, with a search for lower electronic states, 2 runs (84 to 89 atoms): 37 to 88 s each on 16 vCPUs (AMD EPYC).", "RPBE single point on a slab in our DFT code, with a search for lower electronic states, 2 runs (84 to 89 atoms): 52 to 58 s each on 16 vCPUs (Intel Xeon).", "searches for saddles and their ends with a learned potential, and not DFT (89 atoms): 17 s on one shared H100.", "rev-vdW-DF2 force constants of an adsorbate by finite differences in our DFT code (89 atoms): 927 s on 16 vCPUs (Intel Xeon)."]}